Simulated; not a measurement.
{"formula": "V4W5Mo", "space_group": "P4/mmm", "property": "relaxed structure and formation energy", "method": {"name": "r²SCAN", "program": "our DFT code", "known_error": "On alloys and other crystals with few anions or none in our tests, it missed measured formation enthalpies by 0.05 eV per atom and volumes by 1.5% on average. Its competing phases and elements may have used any of our builds. Put on one zero, their energies agreed within 0.13 meV per atom in nine of ten, but about one magnetic run in fifty ended in another state."}, "notes": ["A learned potential took the relaxation's first steps, and DFT finished it. No distortion of lower symmetry was looked for, except any that an order of spins or orbitals brings, so the crystal may be unstable against one.", "The values with spin–orbit coupling rest on a further run, with no atom moved. All the others leave it out. In our tests on six compounds, our DFT code and VASP differed by 0.01 eV per atom on average in the coupling's effect on the formation energy.", "The hull is built from a list of measured and predicted phases of these elements, in the same method. Most of those were relaxed by a learned potential and then loosely by DFT, which in a few left the potential's cell as it was.", "In our tests the cohesive energies of 22 transition metals missed by 0.4 eV per atom on average, and a compound carries its elements' errors in proportion.", "The states at the Fermi level are averaged over about 0.1 eV.", "A label such as V1 counts that element's sites, in the structure's order.", "The formation energy is relative to bcc V, bcc W and bcc Mo."], "structure": {"cell": {"a": 3.089, "c": 15.398}, "sites": [["V", "2g", 0, 0, 0.099], ["V", "2g", 0, 0, 0.297], ["W", "1c", 0.5, 0.5, 0], ["W", "2h", 0.5, 0.5, 0.1983], ["W", "2h", 0.5, 0.5, 0.3966], ["Mo", "1b", 0, 0, 0.5]], "relaxed_in": "r²SCAN", "before_relaxation": {"source": "a calculated one from the Alexandria database", "space_group": "P4/mmm", "cell": {"a": 3.105, "c": 15.495}, "sites": [["V", "2g", 0, 0, 0.0989], ["V", "2g", 0, 0, 0.2968], ["W", "1c", 0.5, 0.5, 0], ["W", "2h", 0.5, 0.5, 0.1982], ["W", "2h", 0.5, 0.5, 0.3963], ["Mo", "1b", 0, 0, 0.5]]}}, "values": {"formation_energy_eV_per_atom": -0.084, "energy_above_hull_meV_per_atom": 19, "cohesive_energy_eV_per_atom": 6.5, "band_gap_eV": 0.0, "states_at_fermi_level_per_eV_per_atom": 0.59, "unenhanced_sommerfeld_coefficient_mJ_per_K2_per_mol_of_atoms": 1.39, "density_g_per_cm3": 13.78, "volume_Å3_per_atom": 14.69, "magnetic_order": "none", "formation_energy_with_spin_orbit_eV_per_atom": -0.073, "band_gap_with_spin_orbit_eV": 0.0, "states_at_fermi_level_with_spin_orbit_per_eV_per_atom": 0.58, "dimensions_of_bonding": 3, "is_polar": false, "nearest_neighbours_Å": {"V–W": 2.66, "W–Mo": 2.7}, "neighbours": {"V1": "8 W (4 at 2.66 and 4 at 2.67 Å) and 6 V (2 at 3.05 and 4 at 3.09 Å)", "V2": "8 W (4 at 2.66 and 4 at 2.67 Å), 5 V (1 at 3.05 and 4 at 3.09 Å) and 1 Mo at 3.13 Å", "W1": "8 V at 2.66 Å and 6 W (2 at 3.05 and 4 at 3.09 Å)", "W2": "8 V (4 at 2.66 and 4 at 2.67 Å) and 6 W (2 at 3.05 and 4 at 3.09 Å)", "W3": "4 V at 2.67 Å, 4 Mo at 2.70 Å and 6 W (1 at 3.05, 4 at 3.09 and 1 at 3.18 Å)", "Mo": "8 W at 2.70 Å, 4 Mo at 3.09 Å and 2 V at 3.13 Å"}, "lowest_mixture_of_other_formulas": [{"formula": "VW2", "space_group": "I4/mmm", "share_of_atoms": 0.75, "formation_energy_eV_per_atom": -0.096, "structure_is_from": "OQMD"}, {"formula": "V3Mo2", "space_group": "R-3m", "share_of_atoms": 0.25, "formation_energy_eV_per_atom": -0.121, "structure_is_by_analogy": true}], "energy_above_that_mixture_meV_per_atom": 19}, "notes_on_the_results": {"notes": ["Another structure of this formula, one from Alexandria in space group C2/m, lies 1 meV per atom below the crystal, which counts as a tie, and has nearly the same volume.", "No lower state came from starting with parallel or opposed spins."]}, "run_times": {"relaxation_and_ground_state": ["The learned potential PET-OMat, first guess at the structure, which DFT may not use (10 atoms): 6 s on 4 vCPUs (AMD EPYC).", "Our DFT code, r²SCAN single point, 9 runs (10 atoms): from 11 s (64 k-points, spin-polarised) to 25 s (576 k-points) on 4 vCPUs (AMD EPYC), summing to 2.8 min.", "Our DFT code, r²SCAN single point, 2 runs (20 atoms, 128 k-points, spin-polarised, light settings): 13 to 16 s each on 16 vCPUs (AMD EPYC).", "Our DFT code, r²SCAN relaxation, 2 runs (10 atoms, 4 steps): 8 s (288 k-points) and 14 s (576 k-points) on 16 vCPUs (AMD EPYC).", "Our DFT code, r²SCAN single point with band energies (10 atoms, 324 k-points, bands at 162 k-points): 9 s on 16 vCPUs (AMD EPYC).", "Our DFT code, r²SCAN single point with density of states (10 atoms, 162 k-points, 1,296-point k-mesh for the density of states): 19 s on 4 vCPUs (AMD EPYC).", "Our DFT code, r²SCAN+SOC single point with density of states (10 atoms, 162 k-points, 1,296-point k-mesh for the density of states): 25 s on 16 vCPUs (AMD EPYC).", "Together these used 35 vCPU-minutes."]}}